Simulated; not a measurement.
{"formula": "Ti2RuRh9", "space_group": "P4/mmm", "property": "relaxed structure and formation energy", "method": {"name": "r²SCAN", "program": "dft", "known_error": "On alloys and other crystals with few anions or none in our tests, it missed measured formation enthalpies by 0.05 eV per atom and volumes by 1.5% on average. Its competing phases and elements may have used any of our builds. Put on one zero, their energies agreed within 0.13 meV per atom in nine of ten, but about one magnetic run in fifty ended in another state."}, "notes": ["A learned potential took the relaxation's first steps, and DFT finished it. No distortion of lower symmetry was looked for, except any that an order of spins or orbitals brings, so the crystal may be unstable against one.", "The hull is built from a list of measured and predicted phases of these elements, in the same method. Most of those were relaxed by a learned potential and then loosely by DFT, which in a few left the potential's cell as it was.", "In our tests the cohesive energies of 22 transition metals missed by 0.4 eV per atom on average, and a compound carries its elements' errors in proportion.", "The states at the Fermi level are averaged over about 0.1 eV.", "A label such as Rh1 counts that element's sites, in the structure's order.", "The formation energy is relative to ω-Ti (lower in r²SCAN than its usual form), hcp Ru and fcc Rh.", "Our list of phases has no other structure of this formula, so none was compared."], "values": {"formation_energy_eV_per_atom": -0.441, "energy_above_hull_meV_per_atom": 16, "cohesive_energy_eV_per_atom": 5.83, "band_gap_eV": 0.0, "states_at_fermi_level_per_eV_per_atom": 0.72, "unenhanced_sommerfeld_coefficient_mJ_per_K2_per_mol_of_atoms": 1.71, "density_g_per_cm3": 11.21, "volume_Å3_per_atom": 13.86, "magnetic_order": "none", "dimensions_of_bonding": 3, "is_polar": false, "nearest_neighbours_Å": {"Ti–Rh": 2.66, "Rh–Rh": 2.67, "Ru–Rh": 2.67}, "neighbours": {"Ti": "12 Rh (4 at 2.66, 4 at 2.69 and 4 at 2.77 Å) [cuboctahedron]", "Ru": "12 Rh (8 at 2.67 and 4 at 2.69 Å) [cuboctahedron]", "Rh1": "8 Rh at 2.67 Å and 4 Ru at 2.69 Å [cuboctahedron]", "Rh2": "4 Ti at 2.66 Å and 8 Rh (4 at 2.69 and 4 at 2.71 Å) [cuboctahedron]", "Rh3": "4 Ti at 2.69 Å and 8 Rh at 2.71 Å [cuboctahedron]", "Rh4": "2 Ru at 2.67 Å, 8 Rh (2 at 2.67, 4 at 2.69 and 2 at 2.71 Å) and 2 Ti at 2.77 Å [cuboctahedron]"}, "shortest_distances_of_other_pairs_Å": {"Ti–Ti": 3.71, "Ru–Ru": 3.81, "Ti–Ru": 3.89}, "lowest_mixture_of_other_formulas": [{"formula": "TiRh7", "space_group": "Fm-3m", "share_of_atoms": 0.5, "formation_energy_eV_per_atom": -0.354, "structure_is_from": "Alexandria"}, {"formula": "TiRh3", "space_group": "Pm-3m", "share_of_atoms": 0.417, "formation_energy_eV_per_atom": -0.671, "structure_is_from": "the Materials Project"}, {"formula": "Ru", "share_of_atoms": 0.083}], "energy_above_that_mixture_meV_per_atom": 16}, "structure": {"cell": {"a": 3.805, "c": 11.486}, "sites": [["Ti", "2g", 0, 0, 0.3384], ["Ru", "1a", 0, 0, 0], ["Rh", "1c", 0.5, 0.5, 0], ["Rh", "2e", 0, 0.5, 0.5], ["Rh", "2h", 0.5, 0.5, 0.3314], ["Rh", "4i", 0, 0.5, 0.1632]], "relaxed_in": "r²SCAN", "before_relaxation": {"source": "a calculated one from the Alexandria database", "space_group": "P4/mmm", "cell": {"a": 3.843, "c": 11.586}, "sites": [["Ti", "2g", 0, 0, 0.3388], ["Ru", "1a", 0, 0, 0], ["Rh", "1c", 0.5, 0.5, 0], ["Rh", "2e", 0, 0.5, 0.5], ["Rh", "2h", 0.5, 0.5, 0.3313], ["Rh", "4i", 0, 0.5, 0.1635]]}}, "notes_on_the_results": {"notes": ["No lower state came from starting with parallel or opposed spins."]}, "run_times": {"relaxation_and_ground_state": ["The learned potential PET-MAD, first guess at the structure, which DFT may not use (12 atoms): 18 s on 4 vCPUs (AMD EPYC).", "r²SCAN single point, 9 runs (12 atoms): from 9 s (196 k-points, light settings) to 37 s (243 k-points, spin-polarised, light settings) on 4 vCPUs (Intel Xeon), summing to 2.9 min.", "r²SCAN single point, 3 runs (24 atoms, spin-polarised, light settings): from 8 s (100 k-points) to 18 s (128 k-points) on 16 vCPUs (AMD EPYC), summing to 35 s.", "r²SCAN relaxation (12 atoms, 256 k-points, 5 steps): 17 s on 16 vCPUs (Intel Xeon).", "r²SCAN single point with band energies (12 atoms, 256 k-points, bands at 126 k-points): 6 s on 16 vCPUs (AMD EPYC).", "Together these used 28 vCPU-minutes."]}}